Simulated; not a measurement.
{"formula": "SrMg30ZnO32", "space_group": "P4/mmm", "property": "relaxed structure and formation energy", "method": {"name": "r²SCAN", "program": "dft", "known_error": "On oxides and halides in our tests, it missed measured formation enthalpies by 0.07 eV per atom and volumes by 1% on average. Its competing phases and elements may have used any of our builds. Put on one zero, their energies agreed within 0.13 meV per atom in nine of ten, but about one magnetic run in fifty ended in another state."}, "notes": ["A learned potential took the relaxation's first steps, and DFT finished it. No distortion of lower symmetry was looked for, except any that an order of spins or orbitals brings, so the crystal may be unstable against one.", "The hull is built from a list of measured and predicted phases of these elements, in the same method. Most of those were relaxed by a learned potential and then loosely by DFT, which in a few left the potential's cell as it was.", "A label such as Mg1 counts that element's sites, in the structure's order.", "The formation energy is relative to fcc Sr (ferromagnetic in r²SCAN, unlike the real metal; the moments lower that metal by about 8 meV per Sr atom), hcp Mg, hcp Zn and O₂ molecules.", "Our list of phases has no other structure of this formula, so none was compared.", "The relaxed crystal is itself among the listed phases, one from the Materials Project.", "The gap in r²SCAN is typically 20 to 30% too narrow, by our tests."], "caution": "Some of these results are doubtful; see the notes after them.", "structure": {"cell": {"a": 8.511, "c": 8.476}, "sites": [["Sr", "1a", 0, 0, 0], ["Mg", "1c", 0.5, 0.5, 0], ["Mg", "1d", 0.5, 0.5, 0.5], ["Mg", "2e", 0, 0.5, 0.5], ["Mg", "2f", 0, 0.5, 0], ["Mg", "4j", 0.2551, 0.2551, 0], ["Mg", "4k", 0.2504, 0.2504, 0.5], ["Mg", "8s", 0.2561, 0, 0.2554], ["Mg", "8t", 0.2506, 0.5, 0.2507], ["Zn", "1b", 0, 0, 0.5], ["O", "2g", 0, 0, 0.2707], ["O", "2h", 0.5, 0.5, 0.2508], ["O", "4i", 0, 0.5, 0.2529], ["O", "4l", 0.2702, 0, 0], ["O", "4m", 0.2589, 0, 0.5], ["O", "4n", 0.2538, 0.5, 0], ["O", "4o", 0.2516, 0.5, 0.5], ["O", "8r", 0.2496, 0.2496, 0.2499]], "relaxed_in": "r²SCAN", "before_relaxation": {"source": "a calculated one from the Materials Project", "space_group": "P4/mmm", "cell": {"a": 8.617, "c": 8.588}, "sites": [["Sr", "1a", 0, 0, 0], ["Mg", "1c", 0.5, 0.5, 0], ["Mg", "1d", 0.5, 0.5, 0.5], ["Mg", "2e", 0, 0.5, 0.5], ["Mg", "2f", 0, 0.5, 0], ["Mg", "4j", 0.2549, 0.2549, 0], ["Mg", "4k", 0.25, 0.25, 0.5], ["Mg", "8s", 0.2557, 0, 0.2552], ["Mg", "8t", 0.2502, 0.5, 0.2505], ["Zn", "1b", 0, 0, 0.5], ["O", "2g", 0, 0, 0.2698], ["O", "2h", 0.5, 0.5, 0.2505], ["O", "4i", 0, 0.5, 0.2529], ["O", "4l", 0.27, 0, 0], ["O", "4m", 0.2587, 0, 0.5], ["O", "4n", 0.2536, 0.5, 0], ["O", "4o", 0.2511, 0.5, 0.5], ["O", "8r", 0.2493, 0.2493, 0.2497]]}}, "values": {"formation_energy_eV_per_atom": -2.887, "energy_above_hull_meV_per_atom": 46, "cohesive_energy_eV_per_atom": 5.16, "band_gap_eV": 4.61, "density_g_per_cm3": 3.77, "volume_Å3_per_atom": 9.59, "magnetic_order": "none", "dimensions_of_bonding": 3, "is_polar": false, "nearest_neighbours_Å": {"Zn–O": 1.94, "Mg–O": 1.96, "Sr–O": 2.29}, "neighbours": {"Sr": "6 O (2 at 2.29 and 4 at 2.30 Å) [SrO₆ octahedron]", "Mg1, Mg2 and Mg3": "6 O at 2.05 to 2.14 Å [MgO₆ octahedron]", "Mg4": "6 O (2 at 1.96, 2 at 2.14 and 2 at 2.16 Å) [MgO₆ octahedron, uneven bonds]", "Mg5, Mg6, Mg7 and Mg8": "6 O at 2.07 to 2.18 Å [MgO₆ octahedron, angles 86 to 97°]", "Zn": "6 O (2 at 1.94 and 4 at 2.20 Å, the nearest two 180° apart) [ZnO₆ octahedron, uneven bonds]", "O1": "1 Zn at 1.94 Å, 4 Mg at 2.18 Å and 1 Sr at 2.29 Å", "O2, O3, O6, O7 and O8": "6 Mg at 2.08 to 2.16 Å", "O4": "5 Mg (1 at 1.96, 2 at 2.17 and 2 at 2.18 Å) and 1 Sr at 2.30 Å", "O5": "5 Mg (1 at 2.05, 2 at 2.07 and 2 at 2.13 Å) and 1 Zn at 2.20 Å"}, "shortest_distances_of_other_pairs_Å": {"Mg–Mg": 2.93, "Mg–Zn": 3.01, "Sr–Mg": 3.07}, "lowest_mixture_of_other_formulas": [{"formula": "MgO", "space_group": "Fm-3m", "share_of_atoms": 0.938, "formation_energy_eV_per_atom": -2.973, "structure_is_from": "the Materials Project"}, {"formula": "SrZnO2", "space_group": "Pnma", "share_of_atoms": 0.062, "formation_energy_eV_per_atom": -2.323, "structure_is_from": "the Materials Project"}], "energy_above_that_mixture_meV_per_atom": 46}, "notes_on_the_results": {"notes": ["Through its 6 O, Sr shares edges with 12 Mg, and corners with 4 Mg and 2 Zn. Through its 6 O, each Mg shares edges with 0 to 1 Sr, 10 to 12 Mg and 0 to 1 Zn, and corners with 0 to 2 Sr, 4 to 6 Mg (Mg–O–Mg 173 to 180°) and 0 to 2 Zn. Through its 6 O, Zn shares edges with 12 Mg, and corners with 2 Sr and 4 Mg.", "No moments survive from a start with parallel spins.", "Whether the band gap is direct is left open, since the calculated cell is nearly 32 copies of a smaller one, whose bands it folds together."]}, "run_times": {"relaxation_and_ground_state": ["The learned potential PET-MAD, first guess at the structure, which DFT may not use (64 atoms): 26 s on 4 vCPUs (Intel Xeon).", "r²SCAN single point, 2 runs (64 atoms): 17 s (3×3×3 k-mesh, spin-polarised) and 20 s (54 k-points) on 16 vCPUs (Intel Xeon).", "r²SCAN relaxation (64 atoms, 3×3×3 k-mesh, 4 steps): 21 s on 16 vCPUs (Intel Xeon).", "r²SCAN single point with band energies, 3 runs (64 atoms, 3×3×3 k-mesh): from 29 s (bands at 27 k-points) to 80 s (bands at 53 k-points) on 16 vCPUs (Intel Xeon), summing to 2.4 min.", "Together these used 55 vCPU-minutes."]}}